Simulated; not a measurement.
{"formula": "BiIn2GaS6", "space_group": "P2_1/m", "property": "point defect", "of": {"defect": "Sn on In's site", "site": ["In", "2e", 0.4498, 0.25, 0.3563]}, "method": {"name": "r²SCAN+rVV10 supercell at one k-point, searched from several starting structures in PBEsol, corrected for its size, and set against HSE06's band edges", "program": "VASP 6.6.1, with our DFT code for the band edges and the permittivity, and pydefect 0.10.1 for the correction", "known_error": "Twenty donors' levels were 0.15 eV from measured ones on average, but the seven deeper than 0.1 eV were 0.4 off and the worst 1.4; formation energies were 0.5 eV off for Schottky and Frenkel pairs, nearly all in halides, and a like calculation of neutral oxygen vacancies was 0.8 eV off."}, "notes": ["Charges from +1 to −1 were calculated, in a supercell of 60 atoms whose images lie 11.2 Å apart. There, at one mean-value k-point, away from Γ, VASP relaxed twelve defect structures with PBEsol, and then, with r²SCAN+rVV10, the best at each charge that the defect held. A relaxation stops, often at its first step in the second functional, once it is predicted to gain under 4 meV more in the first or 8 meV in the second, and that gain is counted. One that runs out of steps may have up to 50 meV left. The size correction (after Kumagai and Oba) uses a static permittivity of 13 to 25 by axis. Of two sites it is on the one that is lowest at a charge of +1, by 0.09 eV in PBEsol. Its other charges were started only there, and on another site its levels may differ.", "Only the nearest neighbours are listed, so longer bonds may be left out. In such a compound of Bi, HSE06's gap may be too wide as well as too narrow, and the levels' depths err with it. The edges' error also passes into the formation energies of charged states, and of those with a shallow or localised carrier.", "The remaining notes are on the crystal's structure and ground state.", "Without spin–orbit coupling, the gap in r²SCAN+rVV10 of a compound of Pb, Bi or Po can be far wider than the real one, as it is in PbTe and Bi₂Te₃.", "With spin–orbit coupling a gap in r²SCAN+rVV10 is usually too narrow, so it needn't be nearer the real one than the gap without."], "caution": "Some of these results are doubtful; see the notes after them.", "structure": {"cell": {"a": 11.186, "b": 3.8, "c": 12.283, "beta": 116.81}, "sites": [["Bi", "2e", 0.0936, 0.25, 0.388], ["In", "2e", 0.2401, 0.25, 0.7764], ["In", "2e", 0.4498, 0.25, 0.3563], ["Ga", "2e", 0.6666, 0.25, 0.9058], ["S", "2e", 0.0109, 0.25, 0.7803], ["S", "2e", 0.2381, 0.25, 0.1309], ["S", "2e", 0.4584, 0.25, 0.7336], ["S", "2e", 0.6418, 0.25, 0.0769], ["S", "2e", 0.656, 0.25, 0.5688], ["S", "2e", 0.8593, 0.25, 0.396]], "relaxed_in": "r²SCAN+rVV10", "starting_structure": "a calculated one from the Materials Project"}, "values": {"host_band_gap_eV": 2.72, "stable_charges": null, "transition_levels": [{"charges": "+1/0", "above_valence_band_eV": null, "below_conduction_band_eV": null}, {"charges": "0/-1", "above_valence_band_eV": null, "below_conduction_band_eV": null}], "formation_energy_with_fermi_level_at_valence_band_top_eV": {"+1": -1.39, "0": null, "-1": 2.63}, "formation_energy_with_fermi_level_in_mid_gap_eV": null, "growth_for_these_energies": {"favours_the_defect": "most", "chemical_potentials_from_elements_at_0_K_eV": {"Sn": -0.58, "In": -1.24}, "in_equilibrium_with": ["solid BiInS₃ (structure by analogy)", "solid SnS₂ from the Materials Project", "solid Ga₄SnS₇", "solid Ga₂Sn₂S₅ from the Materials Project"]}, "unpaired_electrons": {"+1": 0, "0": 1, "-1": 0}}, "ground_state": {"method": "r²SCAN+rVV10", "program": "our DFT code", "energy_above_hull_meV_per_atom": 0, "magnetic_order": "none"}, "notes_on_the_results": {"notes": ["Aligned by the mean electrostatic potential, HSE06's valence-band top lies 0.33 eV below r²SCAN+rVV10's, and its conduction-band bottom 0.17 eV above r²SCAN+rVV10's, whose gap is 2.22 eV with the supercell's settings. These values leave out spin–orbit coupling, which narrows the ground state's gap by 0.31 eV. Unless it is said below, a deep level stays put while those edges move, so its depth changes by that edge's shift.", "The charges' crossing (+1/−1) lies 2.01 eV above the valence-band top.", "At a charge of +1, it has 6 S at 2.53 to 2.65 Å, where In had 6 S at 2.59 to 2.71 Å. At a charge of −1, it has 6 S at 2.75 to 2.95 Å, where In had 6 S at 2.59 to 2.71 Å. At a charge of 0 the defect has the localised electron. 34% of its orbital is on one Sn, with 46% in all on six S nearby. The Sn's 6 bonds to S, of 2.53 to 2.65 Å, lengthen by between 0.09 and 0.15 Å.", "The following capture's numbers are only for information, and aren't settled, since the energy of one of its two charges isn't. At a charge of 0 the defect can capture a hole from the valence-band top, which frees 1.87 eV. The atoms then move, by 2.3 amu^½ Å in mass-weighted distance, and give 0.52 eV to phonons, so the emission peaks at 1.36 eV. Of that relaxation, 0.14 eV is the correction for the cell's size, mostly for the ions' polarisation beyond it. The motion and its forces are only those within the cell. By the forces that set off that motion, the phonons' mean energy is 31 meV, and so the Huang–Rhys factor is 17. That makes the band 0.30 eV wide at half its height in the cold, and 0.41 eV at 300 K. The two states' parabolas cross 0.89 eV up, which is the classical barrier to capture without light. Any error in HSE06's gap passes into these energies.", "At a charge of 0 the electron is loosely trapped. In our tests such ones came out up to 1.1 eV deeper than in HSE06, so that charge's energy and levels aren't settled. That charge may be the lowest in mid-gap, so the energy there isn't settled.", "These numbers aren't settled, and are only for information. The charges that came out stable are +1, 0 and −1. With the Fermi level at the valence-band top, the formation energy came out at 0.49 eV at a charge of 0. A localised carrier's energy is from an orbital of the distorted cell without it, and moves with its band edge from r²SCAN to HSE06. Counted from the valence-band top, the runs put the level (+1/0) at 1.87 eV and the level (0/−1) at 2.14 eV. In mid-gap the formation energy came out at −0.03 eV.", "With the Fermi level less than 1.39 eV above the valence-band top, or less than 0.09 eV below the conduction-band bottom, its energy is below zero, so it would form until it had pushed the Fermi level back."]}, "run_times": {"this_property": ["Our DFT code, r²SCAN single point, 2 runs (20 atoms): 8 s (24 k-points) and 22 s (84 k-points) on 4 vCPUs (AMD EPYC 9R45).", "Our DFT code, r²SCAN single point with band energies, 5 runs (20 atoms): from 17 s (24 k-points, bands at 45 k-points) to 27 s (24 k-points, bands at 57 k-points) on 4 vCPUs, summing to 1.8 min.", "Our DFT code, HSE06 single point with band energies (20 atoms, 20 k-points, bands at 5 k-points): 2.4 min on 32 vCPUs (AMD EPYC).", "Our DFT code, r²SCAN DFPT Γ-point phonons, permittivity and Born charges with their ground state (20 atoms, 40 k-points, further k-points of its own for the field's response): 2.2 min on 16 vCPUs (Intel Xeon).", "pydefect, finite-size charge corrections, 17 runs: 2 to 3 s each on 4 vCPUs, summing to 40 s.", "Its runs, timed or not, include those on the perfect crystal, and any on an element, but not those behind its hull of competing phases."]}}